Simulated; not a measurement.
{"formula": "Sr2YS3", "space_group": "Fddd", "property": "electric field gradients and quadrupole couplings", "method": {"name": "r²SCAN+rVV10", "program": "dft", "known_error": "In our tests on 74 crystals, 83 quadrupole couplings of various elements lay typically 10% from the measured ones, and within 25% four times in five, though small ones can be far off."}, "notes": ["The gradients are for atoms at rest. Vzz is the tensor's principal value of largest size. A coupling is the size of eQVzz/h, for the isotope's tabulated quadrupole moment Q (Stone, IAEA, INDC(NDS)-0833, 2021). A site's number counts its element's sites in the structure's order."], "caution": "Some of these results are doubtful; see the notes after them.", "values": {"sites": {"Sr1": {"Vzz_1e21_V_per_m2": -1.84, "asymmetry": 0.75, "isotope": "87Sr", "quadrupole_coupling_size_MHz": 13.6, "highest_NQR_line_MHz": 2.16}, "Sr2": {"Vzz_1e21_V_per_m2": -2.21, "asymmetry": 0.54, "isotope": "87Sr", "quadrupole_coupling_size_MHz": 16.3, "highest_NQR_line_MHz": 2.65}, "Y": {"Vzz_1e21_V_per_m2": 0.72, "asymmetry": 0.31}, "S1": {"Vzz_1e21_V_per_m2": -1.68, "asymmetry": 0.03, "Vzz_axis": "towards a neighbouring Sr", "isotope": "33S", "quadrupole_coupling_size_MHz": 2.82, "highest_NQR_line_MHz": 1.41}, "S2": {"Vzz_1e21_V_per_m2": -1.39, "asymmetry": 0.34, "Vzz_axis": "towards a neighbouring Sr", "isotope": "33S", "quadrupole_coupling_size_MHz": 2.32, "highest_NQR_line_MHz": 1.18}}}, "structure": {"origin_choice": 2, "cell": {"a": 8.25, "b": 11.637, "c": 24.563}, "sites": [["Sr", "16g", 0.125, 0.125, 0.043], ["Sr", "16g", 0.125, 0.125, 0.3733], ["Y", "16g", 0.125, 0.125, 0.5414], ["S", "16e", 0.3929, 0.125, 0.125], ["S", "32h", 0.1162, 0.3669, 0.7116]], "relaxed_in": "r²SCAN+rVV10", "starting_structure": "a calculated one from the Alexandria database"}, "ground_state": {"method": "r²SCAN+rVV10", "program": "dft", "energy_above_hull_meV_per_atom": 35, "magnetic_order": "none"}, "notes_on_the_results": {"notes": ["By Löwdin's projections, S1's p orbital along the axis of Vzz holds 1.61 electrons, and the two across it 1.58 each on average; S2's p orbital along the axis of Vzz holds 1.61 electrons, and the two across it 1.59 each on average. These counts move charge from anions to cations, so they compare only between sites with like neighbours, and to about 0.03 electron. In our tests an imbalance of under 0.2 electron followed the gradient poorly.", "At Sr1, Sr2 and Y, a coarser mesh of k-points may change the gradient by up to a quarter, or by 0.04 × 10²¹ V/m² where it is small."]}, "run_times": {"this_property": ["r²SCAN+rVV10 single point with electric field gradients, 2 runs (24 atoms): 26 s (144 k-points) and 34 s (320 k-points) on 16 vCPUs (Intel Xeon).", "r²SCAN+rVV10 single point (24 atoms, 144 k-points): 35 s on 16 vCPUs (Intel Xeon).", "Together these used 25 vCPU-minutes."]}}